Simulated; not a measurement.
{"formula": "FeNi2Ir3", "space_group": "C2/m", "property": "orbital make-up of the electronic states", "method": {"name": "r²SCAN, with Löwdin's projections of the states", "program": "our DFT code", "known_error": "In our tests on 61 crystals, our DFT code and VASP agreed within 0.05 eV on a centre and 1 point on a share nine times in ten, but another choice of orbitals often changes a share by 10 to 60% of itself, and typically moves a centre by 0.1 eV, or by 0.3 for an early metal's d and 0.7 for a metal's p."}, "notes": ["Our DFT code projects the states on free atoms' orbitals, made orthogonal by Löwdin's method, and our own script averages over energy, so counts and shares are approximate.", "A shell's centre is the mean energy of the middle 80% of its filled states, over all its element's atoms, and its marks are the means around their 10% and 90% points. Its count includes its share of the bonds, so a formally empty shell has one too.", "Energies are from the Fermi level, and states are counted down to −12 eV. A shell may have gaps between its marks, so its centre is a mean and needn't be a level. Weight in a distant band can pull a mark far out, and the centre too.", "Densities of states are of both spins, and are converged to about 5%, except beside narrow peaks and in dips. Those at the Fermi level are averaged over about 0.1 eV, so beside a steep edge they take in its tail.", "The rest of the states lies in shells that aren't named, such as most elements' outer s, or in no orbital, as between the atoms. Most metals' empty p shells aren't projected on, so their neighbours' counts and shares take in part of that weight.", "These states are calculated without spin–orbit coupling, which would split Ir 5d.", "The remaining notes are on the crystal's structure and ground state.", "r²SCAN puts the magnetic metals Cr, Fe and Co too low in energy beside many of their compounds, so one that has been made can seem unstable, most of all where that element is among its competing phases.", "r²SCAN can give a metal moments that are too large, or that the real one lacks, and can choose the wrong order."], "values": {"filled_shells": {"Fe 3d": {"electrons_per_atom": 6.5, "centre_eV": -3.57, "lower_mark_eV": -5.7, "upper_mark_eV": -1.1}, "Ni 3d": {"electrons_per_atom": 8.7, "centre_eV": -2.14, "lower_mark_eV": -4.3, "upper_mark_eV": -0.7}, "Ir 5d": {"electrons_per_atom": 8.0, "centre_eV": -3.7, "lower_mark_eV": -6.4, "upper_mark_eV": -0.8}}, "states_at_the_fermi_level_per_eV_per_atom": 0.93, "mean_states_per_eV_per_atom_in_ranges_from_the_fermi_level": {"−1.5 to 0 eV": 1.29, "−0.3 to 0 eV": 1.01, "0 to 0.3 eV": 0.85, "0 to 1.5 eV": 0.9}, "shares_at_the_fermi_level_percent": {"Ir 5d": 46, "Ni 3d": 35, "Fe 3d": 11, "the rest": 8}, "states_at_the_fermi_level_per_eV_per_atom_of_its_element": {"Fe 3d": 0.59, "Ni 3d": 0.98, "Ir 5d": 0.85}}, "structure": {"cell": {"a": 11.356, "b": 2.67, "c": 5.188, "beta": 100.8}, "sites": [["Fe", "2a", 0, 0, 0], ["Ni", "4i", 0.3348, 0, 0.6662], ["Ir", "2c", 0, 0, 0.5], ["Ir", "4i", 0.3319, 0, 0.1664]], "relaxed_in": "r²SCAN", "starting_structure": "a calculated one from the Alexandria database"}, "ground_state": {"method": "r²SCAN", "program": "our DFT code", "energy_above_hull_meV_per_atom": 39, "magnetic_order": "antiferromagnetic"}, "notes_on_the_results": {"notes": ["Within 1.5 eV of the Fermi level the density of states, per eV and atom and averaged over about 0.1 eV, is highest (1.78) at −1.15 eV. Within 1.5 eV of the Fermi level it is lowest (0.65) at the upper end of that range."]}, "run_times": {"this_property": ["Our DFT code, r²SCAN single point with density of states (12 atoms, 14×14×14 k-mesh, 25×25×25 k-mesh for the density of states, spin-polarised): 8.4 min on 16 vCPUs (AMD EPYC)."]}}